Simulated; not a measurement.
{"formula": "PrNdH2I4", "space_group": "P-6m2", "property": "refractive index and optical absorption", "method": {"name": "r²SCAN+rVV10 by independent particles, moved to HSE06's gap, without excitons, local fields, phonons or spin–orbit coupling", "program": "our DFT code", "known_error": "We have no test with 4f electrons held in the core, and in our tests on 54 other crystals with direct gaps over 1.2 eV, it missed the refractive index measured below the gap by 3% on average."}, "notes": ["The onsets share the error of HSE06's gap. In our tests on six semiconductors with 4f electrons in the core, HSE06's gap was narrower than the measured one, mostly an edge of absorption, by 0.35 eV on average and by up to 0.6.", "Coordinates of k are in the reciprocal axes of the conventional cell.", "The remaining notes are on the crystal's structure and ground state.", "Pr and Nd are calculated as trivalent, with their 4f electrons held in the core, so those moments and levels are left out. Their PAW files are pslibrary's, regenerated with an added f projector that was set by agreement with VASP.", "The gap in r²SCAN+rVV10 is usually too narrow, but the 4f levels that are left out, above all Pr's and Tb's, can really lie inside a wide gap, and make the real one narrower still.", "With spin–orbit coupling a gap in r²SCAN+rVV10 is usually too narrow, so it needn't be nearer the real one than the gap without.", "The ground state's values with spin–orbit coupling are our DFT code's without it, plus the changes that VASP finds in r²SCAN, since our DFT code can't add it with our PAW files that hold 4f electrons in the core."], "caution": "Some of these results are doubtful; see the notes after them.", "values": {"refractive_index_at_long_wavelengths": 2.29, "electronic_permittivity": 5.25, "refractive_index_at_589_nm": 2.4, "refractive_index_at_589_nm_by_polarisation": {"across c": 2.41, "along c": 2.38}, "birefringence_at_long_wavelengths": 0.023, "birefringence_at_589_nm": 0.036, "abbe_number": 16, "onset_of_direct_absorption_at_1_per_μm_eV": 3.91, "onset_above_band_gap_eV": 0.27, "onset_of_direct_absorption_at_10_per_μm_eV": 4.05, "direct_absorption_at_589_nm_per_μm": 0, "efficiency_of_an_ideal_solar_cell_0.5_μm_thick_by_direct_absorption_percent": 0.1}, "structure": {"cell": {"a": 4.131, "c": 15.557}, "sites": [["Pr", "1a", 0, 0, 0], ["Nd", "1b", 0, 0, 0.5], ["H", "1c", "1/3", "2/3", 0], ["H", "1f", "2/3", "1/3", 0.5], ["I", "2h", "1/3", "2/3", 0.3614], ["I", "2i", "2/3", "1/3", 0.1402]], "relaxed_in": "r²SCAN+rVV10", "starting_structure": "a calculated one from the Open Quantum Materials Database"}, "ground_state": {"method": "r²SCAN+rVV10", "program": "our DFT code", "energy_above_hull_meV_per_atom": 1, "magnetic_order_without_4f_moments": "none"}, "notes_on_the_results": {"notes": ["Every transition is moved up by 0.47 eV, which makes the least direct gap 3.89 eV, as in HSE06. The band gap in HSE06 is 3.64 eV, and without phonons nothing is absorbed between the two.", "The transition across r²SCAN+rVV10's least direct gap, at a point near k = (0.1, 0, 0), is forbidden or nearly so: its Kane energy 2|p|²/m is under 0.01 eV. The first transition at that point whose mean Kane energy is 1 eV or more lies 0.23 eV higher.", "Some polarisation reaches 1 per μm at 3.90 eV, and at 3.99 eV all of them do, a spread of 0.09 eV. By axis, it is first reached at 3.90 eV across c and 3.99 eV along c.", "Up to 11 eV, the mean ε₂, smoothed by 0.1 eV, has peaks of 11 at 5.9 eV and 4.8 at 9.2 eV.", "Local fields would lower the index and the absorption most for light polarised perpendicular to its layers. In our tests on four layered semiconductors, that index less the one within the layers was 0.2 to 0.6 too high, so a large birefringence may be half the real one, and a small one many times too small or of the wrong sign. If p, d or f levels of I form a band edge, spin–orbit coupling mixes them, which can brighten a weak or forbidden transition, though not one that parity forbids, and can shrink the spread between polarisations. The 4f electrons of Pr and Nd are held in the core, so every transition from or to them is missing, and the real crystal can absorb light below these onsets.", "Spin–orbit coupling, which is left out, narrows the least direct gap by an estimated 0.13 eV, and may move the onsets by as much.", "The remaining notes are on the crystal's structure and ground state.", "The ground state's band edges weren't searched for again with spin–orbit coupling, so its gap with that may be too wide."]}, "run_times": {"this_property": ["Our DFT code, HSE06 single point with band energies (8 atoms, 50 k-points, bands at 2 k-points): 51 s on 16 vCPUs (Intel Xeon).", "Our DFT code, r²SCAN+rVV10 single point with independent-particle optics (8 atoms, 98 k-points, 98 bands, k·p interpolation between the k-points): 71 s on 4 vCPUs (Intel Xeon).", "Our DFT code, r²SCAN+rVV10 single point with independent-particle optics (8 atoms, 98 k-points, 1 k-point for the optics, 28 empty bands): 40 s on 4 vCPUs (Intel Xeon).", "Together these used 21 vCPU-minutes."]}}